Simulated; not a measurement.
{"title": "In (second layer) + Si (top layer) → In (top layer) + Si (second layer), on Si(001)-2×1, strained by +3.0% in its plane", "sort": "direct exchange between the top two layers", "process": "epitaxy on Si from the vapour, or its doping, pretreatment or contamination", "equation": "In (second layer) + Si (top layer) → In (top layer) + Si (second layer)", "surface": "Si(001)-2×1, strained by +3.0% in its plane: rows of dimers, eight to a cell. It is clean.", "series": [{"series": "direct exchange between the top two layers, as the dopant changes (crystal: Si; face: (001)-2×1; cover: none; strain: strained by +3.0% in its plane)", "what_changes": "the dopant", "here": "In"}, {"series": "direct exchange between the top two layers, as the strain changes (dopant: In; crystal: Si; face: (001)-2×1; cover: none)", "what_changes": "the strain", "here": "strained by +3.0% in its plane"}], "method": {"slab": "The slab has 7 atomic layers, and was built, before its strain, at the bulk's r²SCAN+rVV10 lattice constants. Its lowest two layers are held, as is the underside's ending of H. The top's reconstruction and cover were chosen, and weren't tested against others. For this record DFT relaxed all but the 64 held atoms of the slab's 144 (InSi₁₁₁H₃₂), in a periodic cell of 15.84 by 15.84 Å at 90° (2.51 nm²) that is 22.5 Å high.", "dft": "Plane-wave PAW DFT in our DFT code, with a cutoff of 510 eV (around which the plane waves fade out), the single k-point (0.25, 0.25), Gaussian smearing of 0.02 eV and a dipole correction. Structures were converged on r²SCAN+rVV10's own forces, to 0.03 eV/Å unless a doubt says otherwise, by our optimiser, in which a learned potential only chooses the next point. Each energy is then a single point with a search for lower electronic states, magnetic ones included. The values in HSE06-D3(BJ), rev-vdW-DF2 and RPBE are such single points on r²SCAN+rVV10's structures, and not those methods' own minima or saddles. RPBE has no dispersion term, so can put a state that dispersion binds, as it does a large adsorbed molecule, far too high.", "search": "Paths were searched with the potential PET-MAD (PET-MAD-S 1.6, learned from r²SCAN without spin), with D3(BJ) added. It relaxed 48 chains of images to 2 given ends, and found 48 paths, repeats included. 6 of the lowest paths were then tried in DFT. The record gives one that runs downhill from the gas if there is one, and otherwise the lowest, preferring those without side reactions. Each saddle has a negative curvature in DFT, and was followed down on both sides. A lower path, or another reaction altogether, may exist.", "zero_point_terms": "They are harmonic, from the vibrations of 7 atoms at and around the reacting bonds, with all the others held. Each is for r²SCAN+rVV10's own states, and needn't suit a method whose value is between others. ", "warnings": "The optimiser's points go through the program's interface for dynamics, which can warn of a trajectory's energy whenever the search jumps to an unrelated structure. A real change of electronic state at a given structure shows against its single point, and is then listed as a doubt."}, "known_errors": ["This sort of step hasn't been checked against measurements. Where 17 of our saddles' energies from the gas were set against experiments, mostly for small molecules on silicon and metals, r²SCAN+rVV10 was off by 0.38 eV on average (70% of their mean size), and too low in 16. On the same structures the error was 0.30 eV (55%) in rev-vdW-DF2, 0.28 eV (51%) in RPBE.", "In 94 random steps of this kind, a second search with two to four times the tries found a path more than 0.1 eV lower, or one with no barrier, in 6, where barriers averaged 1.0 eV. Six slower ones hadn't ended, and neither search can find a mechanism that wasn't among its routes.", "On our structures, mostly of non-metals, VASP's single points repeated 133 of r²SCAN+rVV10's barriers to 0.008 eV on average (1% of their mean size), and 159 reaction energies to 0.012 eV (1%). A finer k-mesh moved such values by under 0.01 eV on average (under 1%), and by 0.17 eV at most.", "Energies are electronic ones, extrapolated to no smearing, with no zero-point, thermal or entropy terms and no spin–orbit coupling. They hold for this slab and coverage, and the slab's size wasn't varied for this case."], "doubts": ["Some of these results are doubtful; see the notes after them."], "reacting_bonds": {"site_and_mechanism": "the two bonded atoms swap places directly, with no adatom or vacancy to help"}, "outcome": "4 saddles were found on the path.", "values": [{"quantity": "barrier", "definition": "The energy of saddle 3 less that of the surface before the step. It's the path's largest rise from a minimum to a later saddle. In HSE06-D3(BJ), another of the path's saddles or minima gives a larger value, which is the one given.", "eV": {"r²SCAN+rVV10": 1.19, "HSE06-D3(BJ)": 1.37, "rev-vdW-DF2": 0.86, "RPBE": 0.83}, "agreement": "The slab's 3 methods with dispersion span 0.51 eV, or 43% of r²SCAN+rVV10's value.", "zero_point_term_to_add_eV": {"r²SCAN+rVV10": -0.03}}, {"quantity": "reverse barrier", "definition": "The energy of saddle 3 less that of the path's end. It's the largest such rise on the way back from the path's end. In HSE06-D3(BJ), another of the path's saddles or minima gives a larger value, which is the one given.", "eV": {"r²SCAN+rVV10": 1.93, "HSE06-D3(BJ)": 2.05, "rev-vdW-DF2": 1.55, "RPBE": 1.5}, "agreement": "The slab's 3 methods with dispersion span 0.50 eV, or 26% of r²SCAN+rVV10's value.", "zero_point_term_to_add_eV": {"r²SCAN+rVV10": -0.04}}, {"quantity": "reaction energy", "definition": "The energy of the path's end less that of the surface before the step. It's negative where the step releases energy. The product is the minimum in which this path ends, and may not be the lowest.", "eV": {"r²SCAN+rVV10": -0.73, "HSE06-D3(BJ)": -0.68, "rev-vdW-DF2": -0.69, "RPBE": -0.67}, "agreement": "The slab's 3 methods with dispersion agree on the sign, and span 0.05 eV, or 7% of r²SCAN+rVV10's value. RPBE, without dispersion, has the same sign as r²SCAN+rVV10.", "zero_point_term_to_add_eV": {"r²SCAN+rVV10": 0.01}}], "rate_constants": {"about": "log₁₀ of rates in s⁻¹ over one saddle at one site, by harmonic transition-state theory. Each takes its method's energies, and r²SCAN+rVV10's quantum vibrations of the atoms that the zero-point terms cover, with those under 50 cm⁻¹ raised to that. The spread is that of the methods with dispersion. It isn't the whole error, since tunnelling, other paths, anharmonic motion and the other atoms' entropy are left out. None is given where a barrier is too low for the theory, or from a molecule that the method binds by under 3kT. They haven't been checked against measurements, and aren't rates of growth or etching.", "tables": [{"of": "From the surface before the step over saddle 3. In HSE06-D3(BJ) another saddle or minimum gives a larger rise, so there the step is probably slower. ", "rates": [{"celsius": 400, "log10_per_second": {"r²SCAN+rVV10": 4.5, "HSE06-D3(BJ)": 4.4, "rev-vdW-DF2": 7.0, "RPBE": 7.3}, "spread_in_decades": 2.6}, {"celsius": 600, "log10_per_second": {"r²SCAN+rVV10": 6.6, "HSE06-D3(BJ)": 6.5, "rev-vdW-DF2": 8.5, "RPBE": 8.7}, "spread_in_decades": 2.0}, {"celsius": 800, "log10_per_second": {"r²SCAN+rVV10": 7.9, "HSE06-D3(BJ)": 7.8, "rev-vdW-DF2": 9.4, "RPBE": 9.6}, "spread_in_decades": 1.6}, {"celsius": 1000, "log10_per_second": {"r²SCAN+rVV10": 8.7, "HSE06-D3(BJ)": 8.7, "rev-vdW-DF2": 10.1, "RPBE": 10.2}, "spread_in_decades": 1.4}]}, {"of": "Backwards from the path's end over saddle 3. In HSE06-D3(BJ) another saddle or minimum gives a larger rise, so there the step is probably slower. ", "rates": [{"celsius": 400, "log10_per_second": {"r²SCAN+rVV10": -0.6, "HSE06-D3(BJ)": -0.3, "rev-vdW-DF2": 2.2, "RPBE": 2.6}, "spread_in_decades": 2.8}, {"celsius": 600, "log10_per_second": {"r²SCAN+rVV10": 2.7, "HSE06-D3(BJ)": 2.9, "rev-vdW-DF2": 4.9, "RPBE": 5.1}, "spread_in_decades": 2.2}, {"celsius": 800, "log10_per_second": {"r²SCAN+rVV10": 4.8, "HSE06-D3(BJ)": 4.9, "rev-vdW-DF2": 6.6, "RPBE": 6.8}, "spread_in_decades": 1.8}, {"celsius": 1000, "log10_per_second": {"r²SCAN+rVV10": 6.2, "HSE06-D3(BJ)": 6.3, "rev-vdW-DF2": 7.7, "RPBE": 7.9}, "spread_in_decades": 1.5}]}]}, "notes": ["HSE06-D3(BJ)'s values are less sure, since the program warned of the surface before the step, saddle 1, saddle 2, saddle 3, saddle 4 and the path's end (dispersion reference change, gap may close).", "rev-vdW-DF2's values are less sure, since the program warned of saddle 2, saddle 3, saddle 4 and the path's end (unconfirmed state)."], "states": {"about": "All of these are r²SCAN+rVV10's, unless a key names another method. An atom's number is its place in the cell, and a bonded neighbour is any atom within about 1.3 times the sum of the covalent radii, which at a saddle can be a mere contact. Energies count from the surface before the step, with any arriving gas far away. An imaginary wavenumber is from DFT's curvature along a direction that the optimiser's model gave, so its size is a lower limit. Bader's charges are left out where their basins were doubtful, and on a slab with covalent bonds between like atoms, where their signs can mislead. Löwdin's are on another scale, and are too positive by the electrons that their orbitals miss, as their mean shows. Atoms' moments are Hirshfeld's. A slab's gap and edges are those of the whole thin slab at its k-points, surface states and underside included, so they aren't the material's own. Those points omit Γ, so they can overstate even the slab's gap, and serve only to compare states. The dipole is the whole cell's, and is positive where its positive end is on top.", "in_order": [{"state": "the surface before the step", "is": "a minimum", "energy_eV": 0.0, "bonded_neighbours_Å": {"Si7": "Si8 2.33, Si19 2.39, In23 2.55", "In23": "Si11 2.52, Si7 2.55, Si38 2.59, Si39 2.99"}, "loewdin_charges_e": {"Si7": -0.13, "In23": 0.12, "mean of all atoms": 0.04}, "moments_muB": {"cell": 1.0, "Si12": 0.49, "Si15": 0.45, "Si2": -0.43, "Si16": -0.41}, "gap_eV": {"r²SCAN+rVV10": 0.41, "HSE06-D3(BJ)": 0.65}, "band_edges_from_the_vacuum_eV": {"r²SCAN+rVV10": {"highest_filled": -5.05, "lowest_empty": -4.64}, "HSE06-D3(BJ)": {"highest_filled": -5.14, "lowest_empty": -4.49}}, "dipole_e_Å": -0.18}, {"state": "the path's start", "is": "a minimum", "energy_eV": 0.0}, {"state": "saddle 1", "is": "a saddle", "energy_eV": 0.1, "imaginary_wavenumber_per_cm": 73, "bonded_neighbours_Å": {"Si7": "Si8 2.27, Si19 2.34, In23 2.52", "In23": "Si11 2.51, Si7 2.52, Si38 2.56, Si39 2.79"}, "loewdin_charges_e": {"Si7": -0.03, "In23": 0.03, "mean of all atoms": 0.04}, "moments_muB": {"cell": 1.0, "Si15": 0.46, "Si12": 0.46, "Si2": -0.43, "Si16": -0.43}, "gap_eV": {"r²SCAN+rVV10": 0.34, "HSE06-D3(BJ)": 0.59}, "dipole_e_Å": -0.13}, {"state": "intermediate 1", "is": "a minimum", "energy_eV": 0.09, "other_bonds_since_the_reactants": "Si11–Si39 parted"}, {"state": "saddle 2", "is": "a saddle", "energy_eV": 0.39, "imaginary_wavenumber_per_cm": 127, "bonded_neighbours_Å": {"Si7": "Si8 2.31, Si19 2.37, Si55 2.77, Si39 2.79, Si35 2.80, In23 2.56", "In23": "Si11 2.49, Si38 2.56, Si7 2.56, Si39 2.91"}, "loewdin_charges_e": {"Si7": 0.13, "In23": 0.08, "mean of all atoms": 0.04}, "moments_muB": {"cell": 1.0, "Si15": 0.46, "Si2": -0.43, "Si16": -0.41, "Si1": 0.33}, "gap_eV": {"r²SCAN+rVV10": 0.33, "HSE06-D3(BJ)": 0.59}, "dipole_e_Å": -0.12, "other_bonds_since_the_reactants": "Si7–Si35, Si7–Si39 and Si7–Si55 formed"}, {"state": "intermediate 2", "is": "a minimum", "energy_eV": 0.13, "other_bonds_since_the_reactants": "Si7–Si35, Si7–Si39, Si7–Si55 and Si12–Si39 formed, and Si39–Si55 parted"}, {"state": "saddle 3", "is": "a saddle", "energy_eV": 1.19, "imaginary_wavenumber_per_cm": 75, "bonded_neighbours_Å": {"Si7": "Si39 2.28, Si55 2.33, Si8 2.48, In23 2.90", "In23": "Si8 2.89, Si7 2.90, Si19 3.01"}, "loewdin_charges_e": {"Si7": 0.11, "In23": 0.07, "mean of all atoms": 0.04}, "moments_muB": {"cell": 1.0, "Si4": 0.46, "Si15": 0.45, "Si2": -0.43, "Si16": -0.4}, "gap_eV": {"r²SCAN+rVV10": 0.38, "HSE06-D3(BJ)": 0.63}, "dipole_e_Å": -0.08, "other_bonds_since_the_reactants": "Si7–Si39, Si7–Si55, Si8–In23, Si12–Si39 and Si19–In23 formed, and Si7–Si19, Si11–In23, In23–Si38, In23–Si39 and Si39–Si55 parted"}, {"state": "intermediate 3", "is": "a minimum", "energy_eV": 1.09, "other_bonds_since_the_reactants": "Si7–Si38, Si7–Si39, Si7–Si55, Si8–In23, Si12–Si39 and Si19–In23 formed, and Si7–Si19, Si11–In23, In23–Si38, In23–Si39 and Si39–Si55 parted"}, {"state": "saddle 4", "is": "a saddle", "energy_eV": 1.18, "imaginary_wavenumber_per_cm": 97, "bonded_neighbours_Å": {"Si7": "Si39 2.40, Si38 2.51, Si11 2.59, Si55 2.75, In23 2.79", "In23": "Si8 2.78, Si7 2.79, Si19 2.86"}, "loewdin_charges_e": {"Si7": 0.03, "In23": -0.01, "mean of all atoms": 0.04}, "moments_muB": {"cell": 1.0, "Si4": 0.45, "Si2": -0.43, "Si15": 0.38, "Si16": -0.36}, "gap_eV": {"r²SCAN+rVV10": 0.3, "HSE06-D3(BJ)": 0.53}, "dipole_e_Å": -0.11, "other_bonds_since_the_reactants": "Si7–Si11, Si7–Si38, Si7–Si39, Si7–Si55, Si8–In23, Si12–Si39 and Si19–In23 formed, and Si7–Si8, Si7–Si19, Si11–In23, In23–Si38, In23–Si39 and Si39–Si55 parted"}, {"state": "the path's end", "is": "a minimum", "energy_eV": -0.73, "bonded_neighbours_Å": {"Si7": "Si11 2.28, Si38 2.40, Si39 2.43, In23 2.63", "In23": "Si8 2.61, Si7 2.63, Si19 2.63"}, "loewdin_charges_e": {"Si7": -0.07, "In23": 0.24, "mean of all atoms": 0.04}, "moments_muB": {"cell": 1.0, "Si15": 0.45, "Si2": -0.43, "Si16": -0.43, "Si12": 0.39}, "gap_eV": {"r²SCAN+rVV10": 0.34, "HSE06-D3(BJ)": 0.52}, "dipole_e_Å": -0.06, "other_bonds_since_the_reactants": "Si7–Si11, Si7–Si38, Si7–Si39, Si8–In23 and Si19–In23 formed, and Si7–Si8, Si7–Si19, Si11–In23 and In23–Si38 parted"}]}, "structures": {"about": "Positions in Å of the reacting groups and the atoms that hold them, with the vacuum along +z. The slab is periodic in its plane, so two bonded atoms may be printed a cell apart. The minima and saddles are r²SCAN+rVV10's.", "the path's start": "Si7 8.76 3.53 15.31; Si8 10.86 3.89 14.39; Si11 8.90 7.69 14.34; Si19 8.09 1.93 13.66; In23 7.67 5.50 14.11; Si35 9.89 2.04 12.12; Si38 5.77 5.90 12.39; Si39 9.94 6.16 12.30; Si55 9.82 4.10 10.95", "saddle 1": "Si7 8.85 3.75 14.87; Si8 11.09 3.88 14.50; Si11 8.88 7.97 14.60; Si19 8.08 1.93 13.61; In23 7.75 5.82 13.94; Si35 9.95 1.99 12.11; Si38 5.74 5.94 12.37; Si39 9.95 6.01 12.23; Si55 9.87 4.02 10.90", "saddle 2": "Si7 9.27 3.95 13.82; Si8 11.31 3.90 14.90; Si11 8.95 7.90 14.39; Si19 8.04 1.94 13.54; In23 7.57 5.85 14.08; Si35 9.96 1.84 12.11; Si38 5.70 5.95 12.33; Si39 9.92 6.29 12.43; Si55 9.82 4.04 11.10", "saddle 3": "Si7 9.18 4.88 12.83; Si8 10.76 4.15 14.60; Si11 8.80 7.77 14.77; Si19 7.91 2.12 13.61; In23 8.03 4.48 15.47; Si35 9.81 1.84 12.13; Si38 6.11 5.77 12.42; Si39 9.96 7.03 12.77; Si55 9.77 3.80 10.86", "saddle 4": "Si7 8.37 5.26 13.16; Si8 11.00 4.00 14.65; Si11 8.77 7.47 14.45; Si19 7.93 1.90 13.66; In23 8.39 3.94 15.62; Si35 9.82 2.02 12.21; Si38 6.07 5.86 12.33; Si39 10.20 6.68 12.56; Si55 9.65 4.05 11.05", "the path's end": "Si7 7.96 5.97 13.61; Si8 11.74 3.96 15.22; Si11 8.87 7.95 14.29; Si19 7.96 1.95 13.62; In23 9.16 3.97 14.81; Si35 9.92 1.99 12.19; Si38 5.90 5.96 12.39; Si39 9.92 5.93 12.19; Si55 9.89 3.96 10.87"}, "notes_on_the_results": {"doubts": ["In at least one state a bare dimer is flat, with opposed spins, where the clean face's are buckled. ", "The program warned of the electronic state or energy of saddle 1 (unconfirmed state)."]}, "run_times": ["r²SCAN+rVV10 relaxation in our DFT code, with the learned potential PET-MAD choosing the steps, 6 runs (144 atoms): 616 to 2,197 s each on 16 vCPUs (AMD EPYC, Intel Xeon).", "r²SCAN+rVV10 single point in our DFT code, with a search for lower electronic states, 15 runs (144 atoms): 312 to 1,669 s each on 16 vCPUs (AMD EPYC, Intel Xeon, Intel Xeon Platinum 8259CL).", "search for the step's paths with the learned potential PET-MAD and D3(BJ), 2 runs (144 atoms): 4,236 to 6,077 s each on 16 vCPUs (AMD EPYC).", "r²SCAN+rVV10 search for saddles and their ends in our DFT code, with the learned potential PET-MAD choosing the steps, 2 runs (144 atoms): 11,703 to 54,085 s each on 16 vCPUs (AMD EPYC, Intel Xeon).", "search for the lowest product with the learned potential PET-MAD and D3(BJ) (144 atoms): 156 s on 16 vCPUs (AMD EPYC).", "rev-vdW-DF2 single point in our DFT code, with a search for lower electronic states, 2 runs (144 atoms): 324 to 848 s each on 16 vCPUs (Intel Xeon).", "RPBE single point in our DFT code, with a search for lower electronic states, 2 runs (144 atoms): 202 to 300 s each on 16 vCPUs (AMD EPYC, AMD EPYC 9755).", "HSE06-D3(BJ) single point in our DFT code, with a search for lower electronic states, 2 runs (144 atoms): 26 to 29 s each on one H100.", "r²SCAN+rVV10 force constants by finite differences in our DFT code, 8 runs (144 atoms): 1,514 to 7,540 s each on 16 vCPUs (AMD EPYC, Intel Xeon).", "rev-vdW-DF2 single points on 5 structures in our DFT code, with a search for lower electronic states (144 atoms): 5,220 s on 16 vCPUs (Intel Xeon).", "RPBE single points on 5 structures in our DFT code, with a search for lower electronic states (144 atoms): 3,945 s on 16 vCPUs (Intel Xeon).", "HSE06-D3(BJ) single points on 5 structures in our DFT code, with a search for lower electronic states (144 atoms): 139 s on one H100."]}